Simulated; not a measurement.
{"formula": "Pb4FeSb3O13", "space_group": "R3m", "property": "orbital make-up of the electronic states", "method": {"name": "r²SCAN+U (U = 2.5 eV on Fe), with Löwdin's projections of the states", "program": "our DFT code", "known_error": "In our tests on eleven compounds of Cr to Ni, VASP's U, which acts on other orbitals than our DFT code's, gave the d states 1 to 9 points more of the valence edge, in one made the lowest empty state another band's, and moved the d states' centre up by up to 0.4 eV and the anion's p down by up to 0.6 in the five where those were compared, while another choice of orbitals often changes a share by 10 to 60% of itself."}, "notes": ["Our DFT code projects the states on free atoms' orbitals, made orthogonal by Löwdin's method, and our own script averages over energy, so counts and shares are approximate.", "A shell's centre is the mean energy of the middle 80% of its filled states, over all its element's atoms, and its marks are the means around their 10% and 90% points. Its count includes its share of the bonds, so a formally empty shell has one too.", "What a shell has below the lowest energy that is counted, as in the 2s bands of N, O and F, is left out, so its count can be short.", "Energies are from the valence-band top, and states are counted down to −12 eV, or −17 for Pb 6s and Sb 5s. A shell may have gaps between its marks, so its centre is a mean and needn't be a level. Weight in a distant band can pull a mark far out, and the centre too.", "The U lowers the filled states of the shell that it acts on and raises the empty ones, so these figures depend on its size.", "The shares of the highest filled and the lowest empty state are means over any states that are degenerate with them. Those within 0.3 eV can differ, since a flatter band nearby can outweigh that state.", "The rest of the states lies in shells that aren't named, such as most elements' outer s, or in no orbital, as between the atoms. Most metals' empty p shells aren't projected on, so their neighbours' counts and shares take in part of that weight.", "These states are calculated without spin–orbit coupling, which would split Pb 6p and Sb 5p.", "The remaining notes are on the crystal's structure and ground state.", "In our tests on oxides, the gap in r²SCAN with a U missed measured ones by 0.5 eV on average, and was about as often too wide as too narrow.", "With spin–orbit coupling a gap in r²SCAN+U is usually too narrow, so it needn't be nearer the real one than the gap without.", "r²SCAN+U can choose the wrong magnetic order, or give one to a crystal that really has none."], "caution": "The crystal's structure or ground state is in some doubt; see the notes after the results.", "values": {"filled_shells": {"Pb 6s": {"electrons_per_atom": 1.8, "centre_eV": -5.5, "lower_mark_eV": -7.7, "upper_mark_eV": -0.4}, "Pb 6p": {"electrons_per_atom": 1.0, "centre_eV": -3.11, "lower_mark_eV": -5.7, "upper_mark_eV": -1.2}, "Fe 3d": {"electrons_per_atom": 5.6, "centre_eV": -5.58, "lower_mark_eV": -6.7, "upper_mark_eV": -1.7}, "Sb 5s": {"electrons_per_atom": 0.7, "centre_eV": -8.46, "lower_mark_eV": -9.5, "upper_mark_eV": -5.1}, "Sb 5p": {"electrons_per_atom": 1.1, "centre_eV": -5.08, "lower_mark_eV": -7.1, "upper_mark_eV": -2.8}, "O 2p": {"electrons_per_atom": 5.0, "centre_eV": -2.7, "lower_mark_eV": -6.3, "upper_mark_eV": -0.7}}, "shares_within_0.3_eV_of_the_valence_band_top_percent": {"O 2p": 72, "Pb 6s": 19, "Fe 3d": 3, "Pb 6p": 3, "the rest": 2}, "shares_within_0.3_eV_of_the_conduction_band_bottom_percent": {"Pb 6p": 65, "O 2p": 7, "Pb 6s": 4, "Sb 5s": 4, "Sb 5p": 2, "the rest": 17}, "shares_of_the_highest_filled_state_percent": {"O 2p": 72, "Pb 6s": 21, "Fe 3d": 3, "Pb 6p": 2, "the rest": 2}, "shares_of_the_lowest_empty_state_percent": {"Pb 6p": 68, "Sb 5s": 5, "O 2p": 4, "Pb 6s": 3, "Sb 5p": 2, "the rest": 18}}, "structure": {"cell": {"a": 7.457, "c": 18.097}, "sites": [["Pb", "3a", 0, 0, 0], ["Pb", "9b", 0.1649, 0.8351, 0.8365], ["Fe", "3a", 0, 0, 0.5014], ["Sb", "9b", 0.1662, 0.8338, 0.3359], ["O", "3a", 0, 0, 0.1256], ["O", "9b", 0.132, 0.868, 0.4409], ["O", "9b", 0.132, 0.868, 0.6919], ["O", "9b", 0.1986, 0.8014, 0.2301], ["O", "9b", 0.2027, 0.7973, 0.981]], "relaxed_in": "r²SCAN+U (U = 2.5 eV on Fe)", "starting_structure": "a calculated one from the Alexandria database"}, "ground_state": {"method": "r²SCAN+U", "program": "our DFT code", "energy_above_hull_meV_per_atom": 0, "magnetic_order": "antiferromagnetic"}, "notes_on_the_results": {"notes": ["The remaining notes are on the crystal's structure and ground state.", "The ground state's band edges weren't searched for again with spin–orbit coupling, so its gap with that may be too wide."]}, "run_times": {"this_property": ["Our DFT code, r²SCAN+U single point with density of states (42 atoms, 48 k-points, 384-point k-mesh for the density of states, spin-polarised): 13 min on 16 vCPUs (Intel Xeon)."]}}